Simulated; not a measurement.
{"material": "amorphous Ni₅₀B₃₀W₂₀", "nominal_atomic_percent": {"B": 30.0, "Ni": 50.0, "W": 20.0}, "how_its_cells_were_made": "The learned potential PET-MAD-S 1.6 cooled 6 melts of about 100 atoms (starting temperature 3800 to 4200 K) at 100 to 120 K/ps, with its pressure corrected to DFT's, to 45% of their starting temperature, and then to 300 K in a few ps. VASP, in r²SCAN at one k-point, without spin, then relaxed each glass's atoms and volume at 0 K. So fast a quench leaves more disorder than a real glass has, and the composition may really crystallise or unmix.", "cell": "Number 4 of 6. One cell's values scatter about the glass's.", "atoms_in_the_cell": {"B": 30, "Ni": 50, "W": 20}, "structure": {"method": "A learned potential's quench, relaxed in r²SCAN by VASP.", "cubic_cell_side_angstrom": 10.084, "positions_angstrom": {"B": [[5.27, 3.3, 5.05], [0.99, 6.47, 3.66], [0.85, 4.42, 4.08], [7.65, 5.76, 5.82], [0.47, 1.31, 7.92], [9.94, 4.92, 0.18], [8.1, 2.45, 9.85], [6.54, 4.99, 0.56], [3.58, 2.7, 8.73], [4.95, 1.86, 2.18], [0.88, 7.92, 9.1], [3.8, 9.13, 6.85], [8.62, 1.9, 5.18], [5.71, 0.0, 8.58], [1.05, 4.87, 7.16], [2.15, 8.87, 5.87], [0.65, 9.0, 2.25], [8.27, 9.6, 1.49], [7.53, 6.48, 7.54], [6.31, 4.41, 2.33], [6.68, 0.45, 4.42], [2.7, 1.21, 1.28], [4.65, 5.62, 7.74], [9.45, 9.04, 5.71], [5.89, 8.97, 9.97], [2.24, 7.31, 4.94], [3.22, 6.47, 1.36], [7.15, 0.42, 7.7], [4.86, 8.66, 3.05], [7.36, 6.7, 4.28]], "Ni": [[1.74, 0.67, 3.65], [2.01, 1.66, 9.6], [6.18, 6.31, 9.14], [4.9, 4.25, 9.2], [3.53, 6.34, 9.48], [4.14, 4.94, 5.56], [7.48, 0.25, 9.78], [0.37, 3.54, 8.59], [7.88, 4.35, 9.2], [0.38, 3.48, 5.92], [8.4, 1.61, 1.53], [6.91, 8.43, 8.17], [5.61, 9.82, 6.37], [0.22, 3.13, 0.92], [1.18, 5.88, 8.81], [9.4, 5.9, 4.7], [6.37, 4.92, 4.38], [6.49, 8.54, 4.18], [2.06, 2.27, 7.27], [8.18, 4.13, 1.52], [10.06, 5.07, 2.45], [7.94, 0.13, 5.9], [4.3, 8.58, 8.78], [3.83, 2.81, 0.71], [4.67, 5.14, 1.31], [8.2, 3.8, 5.33], [7.39, 8.01, 0.66], [1.82, 5.43, 5.43], [2.91, 4.47, 7.75], [4.52, 3.6, 3.17], [2.54, 5.23, 2.99], [3.07, 0.64, 5.74], [4.76, 7.93, 1.15], [4.33, 2.73, 6.71], [2.13, 4.62, 0.58], [6.74, 6.35, 2.24], [6.56, 2.02, 5.91], [8.09, 7.73, 5.9], [2.16, 2.82, 2.39], [3.75, 0.18, 2.56], [9.12, 5.2, 7.2], [3.98, 8.57, 4.93], [9.75, 9.02, 0.38], [0.68, 8.51, 4.37], [4.66, 0.54, 0.28], [0.73, 0.84, 1.59], [6.26, 2.84, 0.9], [9.71, 1.25, 9.63], [3.98, 0.83, 8.02], [4.81, 1.42, 4.28]], "W": [[8.91, 7.58, 2.69], [2.63, 8.02, 2.84], [0.45, 7.39, 6.8], [6.39, 4.38, 7.01], [0.93, 6.86, 1.11], [9.26, 9.38, 7.95], [5.65, 7.03, 6.22], [0.46, 0.84, 5.77], [2.57, 2.92, 4.79], [6.3, 0.12, 2.21], [9.88, 2.58, 3.42], [4.66, 6.48, 3.58], [7.01, 2.52, 3.44], [6.08, 2.2, 8.61], [2.38, 9.13, 0.44], [3.09, 7.02, 7.03], [8.53, 2.22, 7.53], [8.92, 6.78, 9.32], [8.95, 0.07, 3.55], [1.86, 9.63, 7.98]]}}, "density": {"method": "The volume that VASP's r²SCAN gave after the learned potential's quench.", "known_error": "Against 31 measured amorphous metals it was 3% high on average, and its root-mean-square error in a change was 9%.", "g_per_cm3": 11.2}, "resistivity": {"method": "Calculated by the Kubo–Greenwood formula, in r²SCAN without spin, by our plane-wave PAW DFT code, at 500 eV on a shifted 3×3×3 mesh. The formula's delta function is broadened to a half-width of 0.1 eV at 1/e of its height. The conductivity is averaged over the axes. The structure is VASP's relaxed one, with no thermal motion, so the temperature enters only by the Fermi function. Spin–orbit coupling, localisation beyond the cell, and a real sample's impurities, voids and surfaces are left out.", "known_error": "It narrowly missed our bar on 93 measured amorphous metals with under 40% of Mn, Fe and Co. It was about 10% low on average, and the root-mean-square error of the logarithm was 26% (32% among films), against 53% for one constant. By a split made afterwards, the 71 that are based on transition metals give 21% against 28%, with 83% of clearly different pairs in the right order, where our bar is 85%. All ten that measure over 300 µΩ cm came out at 0.4 to 0.7 of that. Only one of the 93 held nitrogen, and none was a boride or phosphide of an early transition metal.", "at_300_k_microohm_cm": 155.0, "at_other_broadenings_microohm_cm": {"0.05 eV": 155.0, "0.2 eV": 147.0, "0.4 eV": 144.0}, "notes_on_the_results": {"cautions": ["Among the checked alloys that were calculated at 100 to 200 µΩ cm, one constant did as well as this method (22%), so a small difference from another such alloy may not be real."]}}, "density_of_states": {"method": "Our sums over the same levels, in r²SCAN without spin, by our plane-wave PAW DFT code, each broadened by exp(−x²/s²) with s = 0.15 eV, and counting both spins.", "known_error": "It wasn't checked against measurements. A measured Sommerfeld coefficient is larger than the bare one, by the electrons' coupling to vibrations and spins.", "at_the_fermi_level_per_ev_and_atom": 0.57}, "run_times": ["r²SCAN ground state and Kubo–Greenwood sums in our DFT code (100 atoms): 151 s on 16 vCPUs (AMD EPYC)."]}